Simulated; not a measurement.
{"formula": "GdAl22O34", "space_group": "P-1", "property": "Bader charges", "method": {"name": "r²SCAN, with Bader's analysis of the density", "program": "our DFT code", "known_error": "In our tests on over 100 crystals, our DFT code's and VASP's mean charges of an element differed by 0.01 e in the median, and by about 0.3 e at most, in perchlorates, where our DFT code's match a calculation with all the electrons."}, "notes": ["Sites are numbered by element in the order of the structure's list, and are given only where an element's atoms differ by 0.05 e or more.", "A Bader charge is not an oxidation state: in a salt it's usually smaller, and in an alloy it also counts how the atoms share the space.", "Our own script averages the atoms' charges, and gives any maximum of the density on a bond between two like atoms of a non-metal or metalloid to those atoms.", "The remaining notes are on the crystal's structure and ground state.", "r²SCAN can choose the wrong magnetic order, or give one to a crystal that really has none."], "caution": "The crystal's structure or ground state is in some doubt; see the notes after the results.", "values": {"mean_charges_e": {"Gd": 1.65, "Al": 2.58, "O": -1.72}, "charges_of_unlike_sites_e": {"O1": -1.74, "O2": -1.73, "O3": -1.71, "O4": -1.71, "O5": -1.71, "O6": -1.71, "O7": -1.74, "O8": -1.67, "O9": -1.73, "O10": -1.73, "O11": -1.73, "O12": -1.71, "O13": -1.71, "O14": -1.71, "O15": -1.72, "O16": -1.73, "O17": -1.73}, "mean_basin_volumes_Å3": {"Gd": 28.5, "Al": 3.3, "O": 14.3}}, "structure": {"cell": {"a": 5.592, "b": 9.711, "c": 11.664, "alpha": 97.9, "beta": 103.56, "gamma": 90.2}, "sites": [["Gd", "1a", 0, 0, 0], ["Al", "1b", 0, 0, 0.5], ["Al", "1h", 0.5, 0.5, 0.5], ["Al", "2i", 0.0243, 0.674, 0.5489], ["Al", "2i", 0.104, 0.2034, 0.718], ["Al", "2i", 0.1444, 0.5485, 0.2837], ["Al", "2i", 0.1543, 0.0509, 0.2946], ["Al", "2i", 0.1704, 0.7231, 0.8505], ["Al", "2i", 0.3298, 0.775, 0.1472], ["Al", "2i", 0.3533, 0.4511, 0.7168], ["Al", "2i", 0.3553, 0.9511, 0.7165], ["Al", "2i", 0.3966, 0.2979, 0.2855], ["Al", "2i", 0.4757, 0.8241, 0.4472], ["O", "2i", 0.0444, 0.8597, 0.5983], ["O", "2i", 0.055, 0.3508, 0.6126], ["O", "2i", 0.1116, 0.7027, 0.2106], ["O", "2i", 0.1121, 0.1963, 0.2076], ["O", "2i", 0.1321, 0.0442, 0.7882], ["O", "2i", 0.1418, 0.5464, 0.7925], ["O", "2i", 0.1878, 0.907, 0.4002], ["O", "2i", 0.2112, 0.7873, 0.9991], ["O", "2i", 0.2156, 0.4037, 0.3992], ["O", "2i", 0.2845, 0.0939, 0.604], ["O", "2i", 0.312, 0.5943, 0.5985], ["O", "2i", 0.3522, 0.9566, 0.2066], ["O", "2i", 0.3621, 0.4527, 0.2158], ["O", "2i", 0.3898, 0.2979, 0.794], ["O", "2i", 0.3891, 0.7967, 0.7874], ["O", "2i", 0.4481, 0.1482, 0.3913], ["O", "2i", 0.4529, 0.6402, 0.3996]], "relaxed_in": "r²SCAN", "starting_structure": "a calculated one from the Materials Project"}, "ground_state": {"method": "r²SCAN", "program": "our DFT code", "energy_above_hull_meV_per_atom": 62, "magnetic_order": "antiferromagnetic"}, "notes_on_the_results": {"notes": ["The basins leave out 4% of the cell, where the density is under 0.001 electrons per bohr³.", "The remaining notes are on the crystal's structure and ground state.", "In r²SCAN, a gap as narrow as this crystal's is often half the real one, or less."]}, "run_times": {"this_property": ["Our DFT code, r²SCAN single point with Bader charges (114 atoms, 48 k-points, spin-polarised): 19 min on 16 vCPUs (AMD EPYC)."]}}